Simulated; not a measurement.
{"formula": "Y5Bi4Se", "space_group": "I4/m", "property": "plasma frequency and Fermi velocity", "method": {"name": "r²SCAN+rVV10", "program": "The DFT code and BoltzTraP2 26.3.1", "known_error": "In our tests on 28 metals, its plasma frequencies missed the measured ones by 13% in the median and were mostly too high, most of all in the magnets Fe and FeSn, at 1.7 and 2.6 times the measured."}, "notes": ["BoltzTraP2 interpolated the bands from 282 irreducible k-points. The sums over the Fermi surface are at 300 K, without spin–orbit coupling. The plasma frequency is Drude's, unscreened. All electrons are taken to have one mean free path λ, which isn't calculated. Correlations that make electrons heavier are left out."], "values": {"plasma_frequency_eV": 3.05, "rms_fermi_velocity_1e5_m_per_s": 6.85, "resistivity_times_mean_free_path_1e-16_ohm_m2": 36.6, "lowest_plasma_frequency_eV": 3.0, "highest_plasma_frequency_eV": 3.14, "resistivity_times_mean_free_path_along_best_axis_1e-16_ohm_m2": 34.4, "resistivity_times_mean_free_path_along_worst_axis_1e-16_ohm_m2": 37.9}, "structure": {"cell": {"a": 9.78, "c": 6.205}, "sites": [["Y", "2a", 0, 0, 0], ["Y", "8h", 0.209, 0.4007, 0], ["Bi", "8h", 0.0962, 0.699, 0], ["Se", "2b", 0, 0, 0.5]], "relaxed_in": "r²SCAN+rVV10", "starting_structure": "a calculated one from the Alexandria database"}, "ground_state": {"method": "r²SCAN+rVV10", "program": "dft", "energy_above_hull_meV_per_atom": 9, "magnetic_order": "none"}, "notes_on_the_results": {"notes": ["The plasma frequency is 3.00 eV in the ab plane and 3.14 along c, with a root mean square of 3.05. On their own k-mesh, these sums have 0.23 states per eV and atom at the Fermi level.", "The resistivity times λ is 37.9 × 10⁻¹⁶ Ω m² in the ab plane and 34.4 along c, with a harmonic mean of 36.6."]}, "run_times": {"this_property": ["r²SCAN+rVV10 single point with band energies, 5 runs (10 atoms, 160 k-points): from 10 s (bands at 42 k-points) to 21 s (bands at 320 k-points) on 16 vCPUs (AMD EPYC), summing to 82 s.", "BoltzTraP2, band interpolation and Boltzmann transport, 3 runs (10 atoms, 8 bands): from 5 s (42 irreducible k-points) to 6 s (282 irreducible k-points) on 4 vCPUs, summing to 16 s.", "Together these used 23 vCPU-minutes."]}}